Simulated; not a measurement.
{"formula": "Mg48Si34O85(OH)62", "space_group": "Pm", "property": "relaxed structure and ground state", "method": {"name": "r²SCAN+D3", "program": "dft", "in_general": "The crystal is relaxed with density functional theory in a plane-wave PAW code, using r²SCAN+D3, with spin. That is r²SCAN, a meta-GGA functional, with the D3(BJ) correction for dispersion forces. DFT starts from a learned potential's guess (PET-MAD or PET-OMat) where that lies near the starting structure, and from the starting structure too where the guess goes far. A few collinear magnetic orders are tried wherever a moment survives, and the relaxation keeps the starting symmetry unless such an order lowers it. All this is at 0 K, for perfectly ordered crystals, without zero-point energy, spin–orbit coupling or a Hubbard U. D3 adds an attraction between pairs of atoms, whose strength goes by their elements and their numbers of neighbours. It is used with Becke–Johnson damping and without its three-body term. D4 has one, but its pair terms differ too, since they depend on charges and have other fitted numbers. In the binding between layers, chains or molecules, that difference outweighed the triples in about half of 38 crystals that we compared. For some elements the pairs' strength can change abruptly with the number of neighbours, which put steps of up to 75 meV per atom in the energies of their measured crystals as we scaled the cells. Such steps turned up with Cr, Mn, Fe, Co, Ni, Ge, Mo, Tc, Ru, Pd, In, Sn, W, Re, Tl and Pb, though seldom with some of them."}, "structure": {"cell": {"a": 7.19, "b": 9.204, "c": 43.235, "beta": 91.16}, "sites": [["Mg", "1a", 0, 0, 0], ["Mg", "1a", -0.0008, 0, 0.2499], ["Mg", "1a", 0.0223, 0, 0.1248], ["Mg", "1a", 0.8215, 0, 0.6263], ["Mg", "1a", 0.8291, 0, 0.5016], ["Mg", "1a", 0.8531, 0, 0.7508], ["Mg", "1a", 0.8991, 0, 0.3764], ["Mg", "1a", 0.9294, 0, 0.8753], ["Mg", "1b", 0.0172, 0.5, 0.0624], ["Mg", "1b", 0.0168, 0.5, 0.1872], ["Mg", "1b", 0.8203, 0.5, 0.564], ["Mg", "1b", 0.8317, 0.5, 0.6885], ["Mg", "1b", 0.85, 0.5, 0.439], ["Mg", "1b", 0.8858, 0.5, 0.8131], ["Mg", "1b", 0.9541, 0.5, 0.3124], ["Mg", "1b", 0.9709, 0.5, 0.9376], ["Mg", "2c", -0.009, 0.3343, 0.2501], ["Mg", "2c", 0.0024, 0.3343, 1.0004], ["Mg", "2c", 0.0166, 0.1657, 0.0627], ["Mg", "2c", 0.0132, 0.1657, 0.1876], ["Mg", "2c", 0.0204, 0.3343, 0.1251], ["Mg", "2c", 0.8224, 0.3342, 0.626], ["Mg", "2c", 0.8229, 0.1658, 0.5637], ["Mg", "2c", 0.8315, 0.1657, 0.6882], ["Mg", "2c", 0.8336, 0.3342, 0.5013], ["Mg", "2c", 0.8502, 0.3343, 0.7504], ["Mg", "2c", 0.8593, 0.1658, 0.4388], ["Mg", "2c", 0.8858, 0.1663, 0.8126], ["Mg", "2c", 0.8968, 0.3343, 0.3759], ["Mg", "2c", 0.9297, 0.3355, 0.8753], ["Mg", "2c", 0.9568, 0.1657, 0.313], ["Mg", "2c", 0.9708, 0.1663, 0.9381], ["H", "1a", 0.1132, 0, 0.5455], ["H", "1a", 0.1166, 0, 0.6674], ["H", "1a", 0.1587, 0, 0.4237], ["H", "1a", 0.1616, 0, 0.7894], ["H", "1a", 0.2222, 0, 0.9145], ["H", "1a", 0.2421, 0, 0.2943], ["H", "1a", 0.2784, 0, 0.0394], ["H", "1a", 0.2851, 0, 0.1663], ["H", "1a", 0.5542, 0, 0.5856], ["H", "1a", 0.5719, 0, 0.7118], ["H", "1a", 0.5804, 0, 0.4576], ["H", "1a", 0.6355, 0, 0.8361], ["H", "1a", 0.6672, 0, 0.3311], ["H", "1a", 0.6938, 0, 0.9607], ["H", "1a", 0.7218, 0, 0.2047], ["H", "1a", 0.7304, 0, 0.0828], ["H", "1b", 0.1103, 0.5, 0.6064], ["H", "1b", 0.1266, 0.5, 0.4845], ["H", "1b", 0.132, 0.5, 0.7283], ["H", "1b", 0.1977, 0.5, 0.8528], ["H", "1b", 0.1868, 0.5, 0.3575], ["H", "1b", 0.2583, 0.5, 0.9761], ["H", "1b", 0.2689, 0.5, 0.2307], ["H", "1b", 0.2874, 0.5, 0.1028], ["H", "1b", 0.558, 0.5, 0.6487], ["H", "1b", 0.5604, 0.5, 0.5222], ["H", "1b", 0.5961, 0.5, 0.7749], ["H", "1b", 0.6108, 0.5, 0.3938], ["H", "1b", 0.6611, 0.5, 0.8975], ["H", "1b", 0.6939, 0.5, 0.2651], ["H", "1b", 0.7194, 0.5, 0.0219], ["H", "1b", 0.7314, 0.5, 0.1438], ["H", "2c", 0.2233, 0.328, 0.9146], ["H", "2c", 0.2309, 0.3254, 0.2938], ["H", "2c", 0.2591, 0.1707, 0.9784], ["H", "2c", 0.2797, 0.3267, 0.0418], ["H", "2c", 0.2678, 0.1779, 0.23], ["H", "2c", 0.2837, 0.3241, 0.1672], ["H", "2c", 0.2872, 0.1746, 0.1046], ["H", "2c", 0.5619, 0.1769, 0.5213], ["H", "2c", 0.5547, 0.3246, 0.5839], ["H", "2c", 0.5576, 0.174, 0.6465], ["H", "2c", 0.5702, 0.3273, 0.7092], ["H", "2c", 0.5817, 0.3207, 0.4584], ["H", "2c", 0.5951, 0.1701, 0.7727], ["H", "2c", 0.6223, 0.1745, 0.3943], ["H", "2c", 0.6349, 0.3281, 0.8364], ["Si", "2c", 0.2057, 0.1655, 0.6067], ["Si", "2c", 0.2085, 0.3349, 0.5464], ["Si", "2c", 0.2119, 0.3343, 0.6671], ["Si", "2c", 0.2214, 0.1644, 0.4864], ["Si", "2c", 0.2276, 0.1655, 0.7273], ["Si", "2c", 0.2458, 0.3368, 0.4268], ["Si", "2c", 0.2532, 0.3352, 0.7871], ["Si", "2c", 0.297, 0.1649, 0.8466], ["Si", "2c", 0.293, 0.1654, 0.3676], ["Si", "2c", 0.561, 0.165, 0.9034], ["Si", "2c", 0.5584, 0.3347, 0.3217], ["Si", "2c", 0.6016, 0.3352, 0.9629], ["Si", "2c", 0.6042, 0.1645, 0.2627], ["Si", "2c", 0.6235, 0.1655, 0.0226], ["Si", "2c", 0.6256, 0.3346, 0.2031], ["Si", "2c", 0.6348, 0.3343, 0.0828], ["Si", "2c", 0.6356, 0.1656, 0.143], ["O", "1a", -0.0199, 0, 0.5441], ["O", "1a", -0.0166, 0, 0.6673], ["O", "1a", 0.0263, 0, 0.4208], ["O", "1a", 0.0286, 0, 0.7904], ["O", "1a", 0.0883, 0, 0.9145], ["O", "1a", 0.1088, 0, 0.2951], ["O", "1a", 0.1452, 0, 0.041], ["O", "1a", 0.1519, 0, 0.1674], ["O", "1a", 0.2899, 0, 0.605], ["O", "1a", 0.3073, 0, 0.4863], ["O", "1a", 0.3096, 0, 0.7242], ["O", "1a", 0.3658, 0, 0.8381], ["O", "1a", 0.3612, 0, 0.3739], ["O", "1a", 0.4917, 0, 0.9118], ["O", "1a", 0.5173, 0, 0.2662], ["O", "1a", 0.5514, 0, 0.146], ["O", "1a", 0.5414, 0, 0.0261], ["O", "1a", 0.6873, 0, 0.5842], ["O", "1a", 0.705, 0, 0.7102], ["O", "1a", 0.7138, 0, 0.4576], ["O", "1a", 0.7694, 0, 0.8363], ["O", "1a", 0.8007, 0, 0.3311], ["O", "1a", 0.8269, 0, 0.96], ["O", "1a", 0.8548, 0, 0.2065], ["O", "1a", 0.8636, 0, 0.0833], ["O", "1b", -0.0063, 0.5, 0.4825], ["O", "1b", -0.0011, 0.5, 0.7288], ["O", "1b", 0.0645, 0.5, 0.8521], ["O", "1b", 0.0533, 0.5, 0.3578], ["O", "1b", 0.1251, 0.5, 0.9777], ["O", "1b", 0.1355, 0.5, 0.231], ["O", "1b", 0.1542, 0.5, 0.1042], ["O", "1b", 0.2935, 0.5, 0.5452], ["O", "1b", 0.2952, 0.5, 0.6648], ["O", "1b", 0.3329, 0.5, 0.7823], ["O", "1b", 0.3316, 0.5, 0.4291], ["O", "1b", 0.4779, 0.5, 0.3244], ["O", "1b", 0.5217, 0.5, 0.9679], ["O", "1b", 0.5406, 0.5, 0.2063], ["O", "1b", 0.5515, 0.5, 0.0858], ["O", "1b", 0.6911, 0.5, 0.6472], ["O", "1b", 0.6936, 0.5, 0.5212], ["O", "1b", 0.7292, 0.5, 0.7733], ["O", "1b", 0.7442, 0.5, 0.3937], ["O", "1b", 0.7943, 0.5, 0.8984], ["O", "1b", 0.8262, 0.5, 0.2683], ["O", "1b", 0.8526, 0.5, 0.0217], ["O", "1b", 0.8645, 0.5, 0.1449], ["O", "1b", 0.977, 0.5, 0.6057], ["O", "2c", -0.0158, 0.1661, 0.6059], ["O", "2c", -0.0129, 0.3343, 0.5445], ["O", "2c", -0.0094, 0.3336, 0.6674], ["O", "2c", 0.0004, 0.1652, 0.4831], ["O", "2c", 0.0065, 0.1667, 0.7288], ["O", "2c", 0.0258, 0.3359, 0.4215], ["O", "2c", 0.0328, 0.3332, 0.79], ["O", "2c", 0.0758, 0.1715, 0.3587], ["O", "2c", 0.0787, 0.1674, 0.8529], ["O", "2c", 0.0899, 0.3321, 0.9149], ["O", "2c", 0.0979, 0.3325, 0.2945], ["O", "2c", 0.1256, 0.1665, 0.978], ["O", "2c", 0.1348, 0.1687, 0.2309], ["O", "2c", 0.1463, 0.3326, 0.0413], ["O", "2c", 0.1505, 0.332, 0.1675], ["O", "2c", 0.1538, 0.1676, 0.1043], ["O", "2c", 0.2907, 0.2578, 0.5779], ["O", "2c", 0.2928, 0.2416, 0.638], ["O", "2c", 0.2983, 0.2437, 0.5179], ["O", "2c", 0.3041, 0.2597, 0.6981], ["O", "2c", 0.3163, 0.2523, 0.458], ["O", "2c", 0.3254, 0.2374, 0.7582], ["O", "2c", 0.3559, 0.2689, 0.8179], ["O", "2c", 0.3492, 0.256, 0.3986], ["O", "2c", 0.43, 0.2224, 0.8749], ["O", "2c", 0.4304, 0.2302, 0.3422], ["O", "2c", 0.5004, 0.2698, 0.9319], ["O", "2c", 0.509, 0.2762, 0.2869], ["O", "2c", 0.5278, 0.2357, 0.9914], ["O", "2c", 0.5349, 0.2287, 0.2291], ["O", "2c", 0.5452, 0.2626, 0.0512], ["O", "2c", 0.5484, 0.2665, 0.1703], ["O", "2c", 0.5519, 0.2364, 0.111], ["O", "2c", 0.688, 0.3323, 0.5841], ["O", "2c", 0.691, 0.1674, 0.647], ["O", "2c", 0.695, 0.168, 0.5212], ["O", "2c", 0.7036, 0.3328, 0.7098], ["O", "2c", 0.7145, 0.3312, 0.4579], ["O", "2c", 0.7286, 0.1664, 0.773], ["O", "2c", 0.7553, 0.1675, 0.3943], ["O", "2c", 0.7681, 0.3322, 0.8359], ["O", "2c", 0.7798, 0.1674, 0.8976], ["O", "2c", 0.7765, 0.3294, 0.33], ["O", "2c", 0.8222, 0.3333, 0.9605], ["O", "2c", 0.8246, 0.1635, 0.2676], ["O", "2c", 0.8447, 0.1664, 0.0217], ["O", "2c", 0.8467, 0.3349, 0.2061], ["O", "2c", 0.857, 0.1657, 0.1446], ["O", "2c", 0.8562, 0.3339, 0.0831]], "relaxed_in": "r²SCAN+D3", "starting_structure": "a measured one from the Crystallography Open Database", "before_relaxation": {"space_group": "Pm", "cell": {"a": 7.263, "b": 9.251, "c": 43.505, "beta": 91.32}, "sites": [["Mg", "1a", 0, 0, 0], ["Mg", "1a", 0.0065, 0, 0.2498], ["Mg", "1a", 0.0219, 0, 0.1245], ["Mg", "1a", 0.8448, 0, 0.6256], ["Mg", "1a", 0.8573, 0, 0.5014], ["Mg", "1a", 0.8692, 0, 0.7502], ["Mg", "1a", 0.9219, 0, 0.3759], ["Mg", "1a", 0.9344, 0, 0.8756], ["Mg", "1b", 0.0139, 0.5, 0.0623], ["Mg", "1b", 0.0186, 0.5, 0.1872], ["Mg", "1b", 0.8453, 0.5, 0.5637], ["Mg", "1b", 0.8519, 0.5, 0.6878], ["Mg", "1b", 0.8815, 0.5, 0.4389], ["Mg", "1b", 0.8974, 0.5, 0.813], ["Mg", "1b", 0.9692, 0.5, 0.3127], ["Mg", "1b", 0.9721, 0.5, 0.9379], ["Mg", "2c", 0.0014, 0.3338, 0.2498], ["Mg", "2c", 0.0011, 0.3336, 0.9999], ["Mg", "2c", 0.014, 0.1661, 0.0622], ["Mg", "2c", 0.0161, 0.1661, 0.1872], ["Mg", "2c", 0.0194, 0.3332, 0.1244], ["Mg", "2c", 0.8447, 0.3335, 0.6253], ["Mg", "2c", 0.8459, 0.1667, 0.5635], ["Mg", "2c", 0.8517, 0.1667, 0.6877], ["Mg", "2c", 0.8559, 0.3336, 0.5012], ["Mg", "2c", 0.8681, 0.3334, 0.75], ["Mg", "2c", 0.8794, 0.1657, 0.4388], ["Mg", "2c", 0.8963, 0.166, 0.8128], ["Mg", "2c", 0.921, 0.3336, 0.376], ["Mg", "2c", 0.9345, 0.3334, 0.8757], ["Mg", "2c", 0.9686, 0.1669, 0.3129], ["Mg", "2c", 0.9715, 0.1661, 0.9382], ["H", "1a", 0.1405, 0, 0.5445], ["H", "1a", 0.1405, 0, 0.6676], ["H", "1a", 0.1755, 0, 0.4204], ["H", "1a", 0.1815, 0, 0.7905], ["H", "1a", 0.2265, 0, 0.9153], ["H", "1a", 0.2555, 0, 0.2949], ["H", "1a", 0.2765, 0, 0.0413], ["H", "1a", 0.2845, 0, 0.1673], ["H", "1a", 0.5725, 0, 0.5842], ["H", "1a", 0.5845, 0, 0.7096], ["H", "1a", 0.5985, 0, 0.4579], ["H", "1a", 0.6355, 0, 0.8355], ["H", "1a", 0.6605, 0, 0.3304], ["H", "1a", 0.6875, 0, 0.9601], ["H", "1a", 0.7175, 0, 0.206], ["H", "1a", 0.7265, 0, 0.0832], ["H", "1b", 0.1325, 0.5, 0.6066], ["H", "1b", 0.1525, 0.5, 0.4822], ["H", "1b", 0.1535, 0.5, 0.729], ["H", "1b", 0.2105, 0.5, 0.8528], ["H", "1b", 0.2135, 0.5, 0.3575], ["H", "1b", 0.2605, 0.5, 0.9781], ["H", "1b", 0.2765, 0.5, 0.2302], ["H", "1b", 0.2845, 0.5, 0.1045], ["H", "1b", 0.5745, 0.5, 0.6464], ["H", "1b", 0.5785, 0.5, 0.521], ["H", "1b", 0.6095, 0.5, 0.7728], ["H", "1b", 0.6285, 0.5, 0.3937], ["H", "1b", 0.6535, 0.5, 0.8976], ["H", "1b", 0.6925, 0.5, 0.2674], ["H", "1b", 0.7105, 0.5, 0.0217], ["H", "1b", 0.7255, 0.5, 0.145], ["H", "2c", 0.2295, 0.3324, 0.9156], ["H", "2c", 0.2495, 0.3331, 0.295], ["H", "2c", 0.2625, 0.1679, 0.9787], ["H", "2c", 0.2785, 0.333, 0.0418], ["H", "2c", 0.2795, 0.1669, 0.2303], ["H", "2c", 0.2815, 0.333, 0.1671], ["H", "2c", 0.2845, 0.1688, 0.1042], ["H", "2c", 0.5745, 0.1671, 0.5208], ["H", "2c", 0.5755, 0.3332, 0.5842], ["H", "2c", 0.5765, 0.1661, 0.6468], ["H", "2c", 0.5835, 0.3339, 0.7097], ["H", "2c", 0.5995, 0.332, 0.4584], ["H", "2c", 0.6035, 0.1664, 0.7729], ["H", "2c", 0.6245, 0.167, 0.3941], ["H", "2c", 0.6355, 0.3321, 0.8356], ["Si", "2c", 0.2237, 0.1664, 0.6068], ["Si", "2c", 0.2259, 0.3341, 0.5465], ["Si", "2c", 0.2276, 0.334, 0.6672], ["Si", "2c", 0.2363, 0.1654, 0.487], ["Si", "2c", 0.2411, 0.1661, 0.7277], ["Si", "2c", 0.2642, 0.3342, 0.4275], ["Si", "2c", 0.2656, 0.3336, 0.7876], ["Si", "2c", 0.3015, 0.1654, 0.8468], ["Si", "2c", 0.3011, 0.1663, 0.3674], ["Si", "2c", 0.5653, 0.1646, 0.9033], ["Si", "2c", 0.5739, 0.3353, 0.3224], ["Si", "2c", 0.605, 0.3339, 0.9627], ["Si", "2c", 0.6117, 0.1656, 0.2631], ["Si", "2c", 0.624, 0.1663, 0.0222], ["Si", "2c", 0.6313, 0.3332, 0.2032], ["Si", "2c", 0.6352, 0.3326, 0.0825], ["Si", "2c", 0.6374, 0.1655, 0.1428], ["O", "1a", 0.0028, 0, 0.5445], ["O", "1a", 0.0045, 0, 0.6676], ["O", "1a", 0.0376, 0, 0.4204], ["O", "1a", 0.0417, 0, 0.7905], ["O", "1a", 0.0889, 0, 0.9153], ["O", "1a", 0.116, 0, 0.2949], ["O", "1a", 0.1405, 0, 0.0413], ["O", "1a", 0.1491, 0, 0.1673], ["O", "1a", 0.3033, 0, 0.6045], ["O", "1a", 0.3166, 0, 0.4851], ["O", "1a", 0.3227, 0, 0.7249], ["O", "1a", 0.3697, 0, 0.8394], ["O", "1a", 0.3748, 0, 0.3688], ["O", "1a", 0.4905, 0, 0.9124], ["O", "1a", 0.5205, 0, 0.2613], ["O", "1a", 0.5505, 0, 0.1436], ["O", "1a", 0.5535, 0, 0.0225], ["O", "1a", 0.7071, 0, 0.5842], ["O", "1a", 0.7215, 0, 0.7096], ["O", "1a", 0.7366, 0, 0.4579], ["O", "1a", 0.7726, 0, 0.8355], ["O", "1a", 0.7987, 0, 0.3304], ["O", "1a", 0.8263, 0, 0.9601], ["O", "1a", 0.856, 0, 0.206], ["O", "1a", 0.8641, 0, 0.0832], ["O", "1b", 0.0136, 0.5, 0.4822], ["O", "1b", 0.0164, 0.5, 0.729], ["O", "1b", 0.0731, 0.5, 0.8528], ["O", "1b", 0.0749, 0.5, 0.3575], ["O", "1b", 0.1242, 0.5, 0.9781], ["O", "1b", 0.1383, 0.5, 0.2302], ["O", "1b", 0.1491, 0.5, 0.1045], ["O", "1b", 0.3058, 0.5, 0.5451], ["O", "1b", 0.3102, 0.5, 0.6655], ["O", "1b", 0.3417, 0.5, 0.7827], ["O", "1b", 0.3438, 0.5, 0.4268], ["O", "1b", 0.4635, 0.5, 0.3174], ["O", "1b", 0.5265, 0.5, 0.9648], ["O", "1b", 0.5485, 0.5, 0.2056], ["O", "1b", 0.5545, 0.5, 0.0827], ["O", "1b", 0.711, 0.5, 0.6464], ["O", "1b", 0.716, 0.5, 0.521], ["O", "1b", 0.7479, 0.5, 0.7728], ["O", "1b", 0.7666, 0.5, 0.3937], ["O", "1b", 0.7926, 0.5, 0.8976], ["O", "1b", 0.8311, 0.5, 0.2674], ["O", "1b", 0.8494, 0.5, 0.0217], ["O", "1b", 0.863, 0.5, 0.145], ["O", "1b", 0.9961, 0.5, 0.6066], ["O", "2c", 0.003, 0.166, 0.6064], ["O", "2c", 0.0105, 0.3344, 0.5449], ["O", "2c", 0.014, 0.3332, 0.6681], ["O", "2c", 0.0183, 0.1665, 0.4834], ["O", "2c", 0.0206, 0.1664, 0.7293], ["O", "2c", 0.0428, 0.3328, 0.4215], ["O", "2c", 0.0468, 0.3329, 0.791], ["O", "2c", 0.0773, 0.1677, 0.3579], ["O", "2c", 0.0812, 0.168, 0.8536], ["O", "2c", 0.0902, 0.3324, 0.9156], ["O", "2c", 0.1121, 0.3331, 0.295], ["O", "2c", 0.1232, 0.1679, 0.9787], ["O", "2c", 0.1378, 0.1669, 0.2303], ["O", "2c", 0.1419, 0.333, 0.0418], ["O", "2c", 0.1466, 0.333, 0.1671], ["O", "2c", 0.1499, 0.1688, 0.1042], ["O", "2c", 0.307, 0.2624, 0.5773], ["O", "2c", 0.3106, 0.2381, 0.638], ["O", "2c", 0.3122, 0.2409, 0.5179], ["O", "2c", 0.3208, 0.2614, 0.6985], ["O", "2c", 0.3246, 0.2598, 0.4596], ["O", "2c", 0.3348, 0.233, 0.7588], ["O", "2c", 0.3638, 0.2664, 0.8179], ["O", "2c", 0.3855, 0.2453, 0.4027], ["O", "2c", 0.4425, 0.2237, 0.8748], ["O", "2c", 0.4725, 0.2343, 0.3458], ["O", "2c", 0.5034, 0.2647, 0.9323], ["O", "2c", 0.5158, 0.262, 0.2889], ["O", "2c", 0.5359, 0.247, 0.9923], ["O", "2c", 0.5441, 0.2375, 0.2306], ["O", "2c", 0.5508, 0.2533, 0.0511], ["O", "2c", 0.5533, 0.2586, 0.1709], ["O", "2c", 0.5568, 0.244, 0.1112], ["O", "2c", 0.7079, 0.3332, 0.5842], ["O", "2c", 0.7115, 0.1661, 0.6468], ["O", "2c", 0.7136, 0.1671, 0.5208], ["O", "2c", 0.7211, 0.3339, 0.7097], ["O", "2c", 0.7383, 0.332, 0.4584], ["O", "2c", 0.7434, 0.1664, 0.7729], ["O", "2c", 0.7616, 0.167, 0.3941], ["O", "2c", 0.7718, 0.3321, 0.8356], ["O", "2c", 0.7912, 0.1664, 0.8978], ["O", "2c", 0.7923, 0.3322, 0.3305], ["O", "2c", 0.825, 0.3338, 0.9604], ["O", "2c", 0.8309, 0.1652, 0.2679], ["O", "2c", 0.8511, 0.167, 0.0217], ["O", "2c", 0.8588, 0.333, 0.206], ["O", "2c", 0.8642, 0.1667, 0.1446], ["O", "2c", 0.8661, 0.3326, 0.0832]]}}, "values": {"volume_Å3_per_atom": 9.83, "density_g_per_cm3": 2.63, "formation_energy_eV_per_atom": -2.485, "band_gap_eV": 5.17, "least_direct_gap_eV": 5.17, "magnetic_order": "none"}, "measured": ["The calculation began from the structure of COD 9003103 (Capitani and Mellini, American Mineralogist, 2004)."], "notes_on_the_results": {"notes": ["Relaxed Mg₄₈Si₃₄O₈₅(OH)₆₂: space group Pm, 291 atoms in the primitive cell, 9.83 Å³ per atom, 2.63 g/cm³", "Neighbours: Mg1 to Mg32 have 6 O at 2.01 to 2.21 Å [MgO₆ octahedron, angles 82 to 102°]. H1, H2 and H16 to H18 have 1 O at 0.96 Å, and face 1 O at 2.78 to 2.85 Å (O–H···O 117 to 119°, beyond van der Waals contact). H3, H4, H14, H19, H21, H28 and H31 have 1 O at 0.96 Å, and face 1 O at 2.54 to 2.72 Å (O–H···O 117 to 147°). H5, H7, H10, H12, H22, H27, H37, H38 and H40 have 1 O at 0.96 Å, and face 1 O at 1.92 to 2.00 Å (O–H···O 166 to 177°). H6 and H11 have 1 O at 0.96 Å, and face 1 O at 2.34 Å (O–H···O 148 to 151°). H8, H9, H23 to H26, H33 to H36, H39 and H41 to H47 have 1 O at 0.96 Å, and face 1 O at 2.00 to 2.24 Å (O–H···O 153 to 169°). H13, H20, H29 and H32 have 1 O at 0.96 Å, and face 2 O at 2.77 to 2.86 Å (O–H···O 113 to 128°, beyond van der Waals contact). H15 and H30 have 1 O at 0.96 Å, and face 2 O at 2.64 to 2.72 Å (O–H···O 117 to 118°). Si1 to Si17 have 4 O at 1.59 to 1.65 Å [SiO₄ tetrahedron, angles 101 to 116°]. O1 to O8, O18 to O32, O41 to O49, O59 to O65 and O83 to O90 have 1 H at 0.96 Å and 3 Mg at 2.01 to 2.13 Å. O9 to O17, O33 to O40, O66 to O74 and O76 to O82 have 2 Si at 1.62 to 1.65 Å (134 to 142° apart). O50 to O58 and O91 to O98 have 1 Si at 1.59 to 1.60 Å and 3 Mg at 2.11 to 2.21 Å. O75 has 2 Si at 1.61 Å (165° apart). The shortest Si–Si distance is 3.00 Å, Mg–Mg 3.03 Å and Mg–Si 3.24 Å.", "DFT ends in this structure both from the starting structure and from a learned potential's guess.", "Formation energy: −2.485 eV per atom, from hcp Mg (space group P6_3/mmc), H₂ molecules, Si (space group Fd-3m) and O₂ molecules.", "Magnetism: no moments survive from a start with parallel spins.", "Band gap (r²SCAN+D3): 5.17 eV, direct, at Γ. The valence bands are as high at the zone-boundary point k = (0.5, 0, −0.5), to within 0.01 eV. Here k is in the reciprocal axes of the conventional cell."]}, "run_times": {"this_calculation": ["The learned potential PET-MAD, first guess at the structure, which DFT may not use (291 atoms): 5.5 min on 4 vCPUs (AMD EPYC).", "r²SCAN+D3 single point, 3 runs (291 atoms): from 3.5 min (8 k-points, spin-polarised) to 5.8 min (20 k-points) on 16 vCPUs, summing to 13 min.", "r²SCAN+D3 relaxation, 2 runs (291 atoms, 7 steps): 5.1 min (9 k-points) and 5.1 min (8 k-points) on 16 vCPUs (AMD EPYC).", "r²SCAN+D3 single point with band energies, 2 runs (291 atoms, 8 k-points): 6.5 min (bands at 26 k-points) and 8.7 min (bands at 30 k-points) on 16 vCPUs (AMD EPYC).", "s-dftd3, D3 dispersion energies at several volumes (291 atoms): 2 s on 4 vCPUs (AMD EPYC).", "Together these used 11 vCPU-hours."]}}